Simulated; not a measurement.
{"formula": "LaY5S6", "space_group": "C2/m", "property": "optical response and colour of a metal", "method": {"name": "r²SCAN", "program": "dft", "known_error": "In our tests on 21 metals, its reflectance near 633 nm missed the measured one by 4 percentage points in the median, but by 19 to 28 in copper, TiN and AuAl₂, and in an earlier test by 38 in VN."}, "notes": ["The spectrum is that of independent particles, without local fields or spin–orbit coupling. The free electrons' damping isn't calculated, but taken as 0.1 eV. The transitions between bands are smeared by 0.1 eV, and their lifetimes, which would smooth peaks and dips, are left out.", "A reflectance is a flat surface's at normal incidence, and the colour is that of its mirror reflection in daylight. They and ε are means over polarisations. The film is free-standing and has that mean ε, and the sunlight is AM1.5G. The sphere is far smaller than the wavelength, and a value for a range is a mean over photon energy.", "r²SCAN misplaces the f levels of La, so the transitions from or to them are unreliable.", "The lowest plasmon is taken as the first energy at which ε₁ rises through zero with an ε₂ under 2, or under 5 if that zero is sharp. The strongest peak of energy loss can lie far higher."], "structure": {"cell": {"a": 6.844, "b": 11.863, "c": 6.841, "beta": 109.5}, "sites": [["La", "2a", 0, 0, 0], ["Y", "2d", 0, 0.5, 0.5], ["Y", "4g", 0, 0.3338, 0], ["Y", "4h", 0, 0.1623, 0.5], ["S", "4i", 0.2599, 0, 0.7456], ["S", "8j", 0.2418, 0.3273, 0.7423]], "relaxed_in": "r²SCAN", "starting_structure": "a calculated one from the Alexandria database"}, "values": {"unscreened_plasma_energy_of_free_electrons_eV": 5.94, "least_unscreened_plasma_energy_over_polarisations_eV": 5.83, "polarisation_of_plasmon_and_onset": "none, as they are those of the mean ε", "lowest_plasmon_eV": 3.01, "interband_onset_eV": null, "width_of_clear_window_above_plasmon_eV": 0.0, "reflectance_percent": {"450 nm": 37, "550 nm": 66, "633 nm": 81, "650 nm": 83}, "permittivity_at_633_nm": {"ε1": -6.3, "ε2": 2.0}, "interband_ε2": {"0.5 eV": 14, "0.75 eV": 4.8, "1 eV": 2.5, "1.25 eV": 1.9, "1.5 eV": 1.6, "2 eV": 1.6, "3 eV": 1.3, "5 eV": 3.2}, "plasmonic_quality_−ε1/ε2_at_633_nm": 3.2, "colour_CIELAB": {"L*": 85, "a*": 1, "b*": 29, "C*": 29}, "sunlight_absorbed_by_an_opaque_piece_percent": 24, "daylight_through_a_10_nm_film_percent": 76, "width_of_hyperbolic_range_eV": 0.0, "absorption_of_a_small_sphere_in_water_um2_per_um3": {"400 to 700 nm": 65, "700 to 1350 nm": 2.9}, "mean_interband_ε2_from_800_to_2500_nm": 3.8}, "ground_state": {"method": "r²SCAN", "program": "dft", "energy_above_hull_meV_per_atom": 11, "magnetic_order": "none"}, "notes_on_the_results": {"notes": ["The free electrons' plasma energy is 5.94 eV (6.0 at 42° from c, 5.9 at 23° from a and 5.8 along b). With the transitions between bands, the lowest plasmon lies at 3.01 eV, where the mean ε₁ rises through zero and ε₂, with the free electrons' part, is 1.4.", "Up to 8 eV, the mean ε₂ of the transitions between bands has a local peak of 7.6 at 6.6 eV. It is already over 1 at 0.3 eV, the lowest energy that is looked at, so no onset is given. But it falls under 1 higher up. Counting only energies below 5 eV, it stays there longest from 3.39 eV, and that stretch ends at 4.24 eV. It is over 1 at the plasmon, so no clear window, in which it would stay under 1, opens there.", "At 633 nm, depending on the polarisation, the reflectance runs from 80 to 82%, a contrast of 3 points by the unrounded values.", "Between 0.5 and 5 eV, a small sphere of it in water absorbs with its most prominent peak at 2.29 eV, where its cross-section for each volume is 119 μm² per μm³ and ε is −3.4 + 1.9i. The sphere's plasmon needs ε₁ near −3.5 and a small ε₂."]}, "run_times": {"this_property": ["r²SCAN single point with independent-particle optics (12 atoms, 294 k-points, 166 bands, k·p interpolation between the k-points): 83 s on 16 vCPUs (AMD EPYC)."]}}